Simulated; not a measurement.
{"formula": "Ba2YGaTe5", "space_group": "Cmc2_1", "property": "an insulator's quasiparticle gap, as photoemission measures it", "method": {"name": "G₀W₀, starting from the crystal as relaxed in r²SCAN+rVV10", "program": "dft", "settings": {"start": "r²SCAN"}, "as_run": ["G₀W₀ from r²SCAN, by the DFT code, on the structure that r²SCAN+rVV10 relaxed in the DFT code, with the screening's full dependence on frequency and without spin–orbit coupling or phonons."], "by_quantity": ["band gap, least direct gap: G₀W₀ from r²SCAN"], "in_general": "One step of many-body perturbation theory corrects a starting functional's band edges for screened exchange and correlation. Excitons, phonons and spin–orbit coupling, which usually lower absorption edges, are left out. Started from r²SCAN it averaged 0.1 eV above 24 simple solids' measured gaps, and started from HSE06 0.3, scattering by 0.2. From r²SCAN, shallow filled d levels left gaps too narrow, by 1.4 eV in CuCl and 0.5 in ZnO, probably partly because our basis is incomplete. The DFT code calculates the quasiparticle levels. Our own scripts extrapolate them in plane waves and k-points, interpolate the corrections onto the crystal's denser bands, and for heavy atoms may estimate spin–orbit coupling from its effect in r²SCAN."}, "notes": ["G₀W₀ from r²SCAN, by the DFT code, on the structure that r²SCAN+rVV10 relaxed in the DFT code, with the screening's full dependence on frequency and without spin–orbit coupling or phonons."], "values": {"band_gap_by_G₀W₀_from_r²SCAN_in_eV": 1.48, "least_direct_gap_by_G₀W₀_from_r²SCAN_in_eV": 1.48, "excess_of_the_least_direct_gap_over_the_band_gap_by_G₀W₀_from_r²SCAN_in_eV": 0}, "structure": {"cell": {"a": 4.467, "b": 20.16, "c": 14.149}, "sites": [["Ba", "4a", 0, 0.1215, 0], ["Ba", "4a", 0, 0.1268, 0.3612], ["Y", "4a", 0, 0.204, 0.6625], ["Ga", "4a", 0, 0.4405, 0.2609], ["Te", "4a", 0, 0.0439, 0.653], ["Te", "4a", 0, 0.2969, 0.0175], ["Te", "4a", 0, 0.3126, 0.3168], ["Te", "4a", 0, 0.3518, 0.6795], ["Te", "4a", 0, 0.4984, 0.9207]], "relaxed_in": "r²SCAN+rVV10", "starting_structure": "a measured one from the Crystallography Open Database"}, "notes_on_the_results": {"notes": ["Band gap by G₀W₀: 1.48 eV, direct, at Γ.", "In r²SCAN without rVV10, G₀W₀'s two edge states lie 0.72 eV apart. With bare exact exchange in place of r²SCAN's exchange and correlation they would lie 5.7 eV apart, so screening takes back 4.2 eV. The quasiparticles' weights Z are 0.77 at the top and 0.78 at the bottom.", "Convergence: 24 k-points, with the screening and the empty bands cut off at 100 eV, give an unconverged 1.39 eV. Extrapolating the mesh, from 10 and 24 points, changes that by +0.04 eV. Extrapolating the basis, by runs with harder PAW files and cutoffs of up to 260 eV on a coarser mesh, and by a remainder that is fitted to higher cutoffs in small cells, changes it by +0.05 eV. The numerical error is about ±0.06 eV, mostly from the basis.", "Spin–orbit coupling narrows r²SCAN's gap by 0.23 eV, and with its effect on each edge G₀W₀ would give about 1.26 eV."], "on_the_method": {"caveats": ["The numerical error is about ±0.06 eV, mostly from the basis."], "uncertainty_of_the_calculation": {"band gap": "0.06 eV"}}}, "run_times": {"this_calculation": ["G₀W₀@r²SCAN quasiparticle energies with their ground state, 3 runs (18 atoms): from 78 s (5 k-points, 1,571 bands, 100 eV screening cutoff) to 2.7 min (10 k-points, 1,571 bands, 100 eV screening cutoff) on 16 vCPUs, summing to 5.8 min.", "G₀W₀@r²SCAN quasiparticle energies with their ground state (18 atoms, 3 k-points, 1,571 bands, 100 eV screening cutoff): 3.5 min on 4 vCPUs (Intel Xeon).", "G₀W₀@r²SCAN quasiparticle energies with their ground state, 3 runs (18 atoms): from 2.7 min (24 k-points, 1,571 bands, 100 eV screening cutoff) to 10 min (3 k-points, 6,197 bands, 260 eV screening cutoff) on 60 vCPUs, summing to 16 min.", "r²SCAN+rVV10 single point with band energies, 2 runs (18 atoms, 40 k-points): 11 s (bands at 3 k-points) and 21 s (bands at 5 k-points) on 16 vCPUs.", "r²SCAN+rVV10 single point with band energies (18 atoms, 40 k-points, bands at 1 k-point): 33 s on 4 vCPUs (AMD EPYC).", "r²SCAN single point (18 atoms, 20 k-points): 29 s on 4 vCPUs (AMD EPYC).", "r²SCAN single point (18 atoms, 81 k-points): 22 s on 16 vCPUs (AMD EPYC).", "r²SCAN single point with band energies, 2 runs (18 atoms, 40 k-points): 23 s (bands at 16 k-points) and 54 s (bands at 66 k-points) on 16 vCPUs (AMD EPYC).", "r²SCAN single point with band energies (18 atoms, 40 k-points, bands at 1 k-point): 81 s on 4 vCPUs (Intel Xeon).", "r²SCAN+SOC single point with band energies (18 atoms, 24 k-points, with a search for the band edges over many further k-points): 57 s on 16 vCPUs (AMD EPYC).", "Together these used 19 vCPU-hours."]}}